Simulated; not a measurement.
{"property": "XPS core-level shifts at a defect", "host": "α-Al₂O₃", "formula": "Al2O3", "space_group": "R-3c", "defect": "F on a site of O", "symbol": "F_O(-1)", "charge": -1, "series": ["Core-level shifts of F in α-Al₂O₃", "Core-level shifts of the host's atoms around a guest on a site of O in α-Al₂O₃"], "method": "Every value is calculated by DFT, and not measured, in the plane-wave PAW program VASP 6.6.1. The cell has 190 sites, on a lattice from r²SCAN in our DFT code, with one mean-value k-point, a cutoff of 410 eV and the PAW files Al_GW, F and O. The start is the lowest state of this charge in an earlier search of many sites, shapes and spins, in r²SCAN and HSE06. Its relaxation is in the meta-GGA r²SCAN, as a closed shell. That state's bonds, charges and core levels are used to choose at most three atoms, within 5.5 Å of the defect. On that structure, r²SCAN, the screened hybrid HSE06 and the GGA PBEsol give each one's binding energy as the difference of two total energies (ΔSCF), without and with a whole core hole. Its electron leaves the cell, the valence electrons relax, and the atoms and the other core electrons are held. The hole has no spin, and there is no spin–orbit coupling. Such an energy holds a constant of the PAW file, so only its shift is given, from a reference in the same supercell. Our own code aligns each cell with the perfect one by its far atoms' core levels, and takes out the potential of a charged defect's images, as Kumagai and Oba's point charges (Phys. Rev. B 89, 195205) in the crystal's calculated static permittivity. Bader charges are from critic2, with the smooth valence density summed in the whole density's basins, so they can differ from all-electron ones. The warm-ups start from neutral atoms' density, which in a charged cell draws a harmless warning from VASP's mixer (BRMIX).", "definitions": "A positive shift is to a higher binding energy. It's that between two peaks of one sample, with one Fermi level, in the limit of few defects. A defect that moves the Fermi level also moves all the peaks together, which isn't counted. A charged defect's own potential is counted, with no screening by free carriers or by a nearby defect of the other sign. The initial-state part is from the Kohn–Sham core level in the ground state, and the screening part is the rest, which is negative where the electrons screen the hole better than at the reference. The final state is the one that an SCF with a closed shell reached, and there are no satellites, widths or intensities. Few atoms lie beside a dilute defect, so a shift doesn't show that its peak could be seen. A small v is a vacancy.", "lab_check": "This method missed its lab check, whose mark was a mean miss of 25%. On 36 shifts of a host's atom with one or two known bonds changed, r²SCAN's mean miss was 0.63 eV, or 56% of the measured shifts' mean size (59% in HSE06 and 52% in PBEsol). Of the 34 that were measured at 0.3 eV or more, it gave 33 the right sign and 1 almost no shift, but it gave the smaller shift of Si–H in silicon the wrong sign. All are lines of O, C, Si, Ge or As, so no metal's line was checked, and none was measured at a lone defect in a bulk crystal. They are of the same bond at a surface, at an interface or in a film, where its strain, screening and charge differ. Our shift was too large in 13 of the 14 where our defect was charged (mostly O–H), and too small in 15 of the 22 where it was neutral. On 6 shifts between two forms of a guest, mostly in heavily doped or implanted samples, r²SCAN's mean miss was 2.55 eV (89%), with every sign right. Most of that miss is from two shifts in SiO₂ between forms of opposite charge, which it made about 2.5 times too large.", "known_error": "In our tests in r²SCAN, a cell about twice as large moved 35 shifts at 16 charged defects by a mean 0.02 eV (1.5% of their mean size) and at most 0.08, and 12 shifts at 6 neutral ones by a mean 0.04 eV (6%) and at most 0.15, at a deep defect in silicon. A cutoff of 600 eV with harder PAW files for the light elements moved 20 shifts by a mean 0.01 eV (0.7%). Like atoms' core levels in the perfect cells differ by up to 0.04 eV, and mostly by under 0.01, so a shift of under 0.1 eV means little. Searching 61 defects again, with three times the random moves, found a lower state at 7 of their 183 stable charges (4%).", "notes": ["In our tests on a few gas molecules, the frozen core of this PAW file for Al put two Al 2p shifts a mean 0.15 eV (12%) off all-electron ΔSCF's in PySCF."], "lines": [{"line": "F 1s", "atom": "F1", "which": "the defect's own F", "neighbours_in_r²SCAN": "2 Al at 1.73 to 1.91 Å and 2 O at 2.23 to 2.26 Å", "Bader_charge_in_r²SCAN_e": -0.97, "against": "the line of F_O(+1) in the same crystal", "shift_eV": {"r²SCAN": -3.4, "HSE06": -3.38, "PBEsol": -3.21}, "agreement_between_methods": "The three methods agree on the sign. They span 0.19 eV, or 6% of their mean size.", "parts_in_r²SCAN_eV": {"initial_state": -3.3, "screening": -0.1}, "alignment_and_images_included_in_r²SCAN_eV": -0.66, "reference_sites_in_r²SCAN": [{"neighbours": "4 Al at 1.94 to 2.18 Å", "Bader_charge_e": -0.94}], "shift_in_r²SCAN_in_a_cell_of_380_sites_eV": -3.45}, {"line": "Al 2p", "atom": "Al2", "which": "the Al whose bonds the defect changes most, or one of several such, which is on or near a site of its own, 1.5 Å from the nearest part of the defect", "neighbours_in_r²SCAN": "4 O at 1.86 to 2.42 Å and 1 F at 1.91 Å", "Bader_charge_in_r²SCAN_e": 1.84, "against": "the line of Al in the perfect crystal", "shift_eV": {"r²SCAN": -1.01, "HSE06": -0.93, "PBEsol": -0.9}, "agreement_between_methods": "The three methods agree on the sign. They span 0.11 eV, or 12% of their mean size.", "parts_in_r²SCAN_eV": {"initial_state": -0.38, "screening": -0.63}, "alignment_and_images_included_in_r²SCAN_eV": -0.31, "reference_sites_in_r²SCAN": [{"neighbours": "6 O at 1.86 to 1.97 Å", "Bader_charge_e": 2.51}], "shift_in_r²SCAN_in_a_cell_of_380_sites_eV": -1.05}, {"line": "O 1s", "atom": "O6", "which": "the O whose bonds the defect changes most, or one of several such, which is on or near a site of its own, 2.2 Å from the nearest part of the defect", "neighbours_in_r²SCAN": "3 Al at 1.81 to 1.85 Å and 1 F at 2.23 Å", "Bader_charge_in_r²SCAN_e": -1.65, "against": "the line of O in the perfect crystal", "shift_eV": {"r²SCAN": -1.21, "HSE06": -1.2, "PBEsol": -1.16}, "agreement_between_methods": "The three methods agree on the sign. They span 0.05 eV, or 4% of their mean size.", "parts_in_r²SCAN_eV": {"initial_state": -1.24, "screening": 0.03}, "alignment_and_images_included_in_r²SCAN_eV": -0.3, "reference_sites_in_r²SCAN": [{"neighbours": "4 Al at 1.86 to 1.97 Å", "Bader_charge_e": -1.67}], "shift_in_r²SCAN_in_a_cell_of_380_sites_eV": -1.23}], "structure_in_r²SCAN": {"shape": "One F lies between the sites, with 2 Al at 1.73 to 1.91 Å and 2 O at 2.23 to 2.26 Å. A 4-fold site of O is empty, 1.14 Å from the F.", "largest_force_eV_per_Å": 0.03, "triplet_above_the_closed_shell_at_this_structure_and_k_point_eV": 2.77, "nearest_and_most_shifted_atoms": {"columns": "atom, x, y and z (Å from the defect's middle), Bader charge (e), and initial-state shift (eV; Al 2p, F 1s and O 1s) from its own site in the perfect crystal, or for one of the defect's own atoms from its reference", "rows": ["F1 0.338 0.352 0.294 -0.97 -3.30", "Al2 0.326 -1.557 0.212 +1.84 -0.38", "Al3 0.683 1.169 -1.196 +2.51 -0.24", "Al4 -1.728 -0.424 -1.570 +1.89 -0.90", "Al5 -1.871 -0.381 1.005 +2.45 -0.44", "O6 1.442 -0.464 2.055 -1.65 -1.24", "O7 2.394 1.000 -0.390 -1.67 -0.75", "O8 -1.127 1.144 1.918 -1.67 -0.52", "O9 -0.149 2.610 -0.330 -1.67 -0.41", "Al10 0.578 1.005 2.702 +2.51 -0.38", "O11 -2.519 0.915 -0.270 -1.70 -0.23", "O12 -0.874 -1.703 1.851 -1.70 -0.29", "O13 -0.838 1.035 -2.434 -1.70 -0.24", "O14 -2.679 -1.694 -0.314 -1.71 -0.77", "O15 2.173 -1.567 -0.300 -1.68 -0.20", "O16 1.324 -0.211 -2.460 -1.69 -0.16", "Al17 0.624 -1.732 3.123 +2.51 -0.70", "O18 1.330 -3.029 1.925 -1.66 -1.00", "Al19 -4.246 -1.752 0.550 +2.50 -0.50"]}, "references": {"F_O(+1)": "One F lies on a 4-fold site of O, with 4 Al at 1.94 to 2.18 Å."}, "primitive_cell_Å": ["-4.7596 0.0000 0.0000", "2.3798 -4.1219 0.0000", "-2.3798 1.3740 4.3321"], "supercell_matrix": [[-2, -3, -1], [0, 2, -1], [3, 0, -1]], "nearest_image_Å": 12.7}, "run_times": ["r²SCAN relaxation in VASP, with core levels and a triplet's single point, 2 runs (190 atoms): 449 to 535 s each on 16 vCPUs (AMD EPYC, Intel Xeon).", "r²SCAN relaxation of the perfect cell in VASP, with core levels and Bader charges (190 atoms): 284 s on 16 vCPUs (AMD EPYC).", "r²SCAN single point in VASP, and its Bader charges in critic2, 3 runs (190 atoms): 226 to 298 s each on 16 vCPUs (AMD EPYC).", "r²SCAN single points without a core hole and with each, in VASP, from a semilocal warm-up, 4 runs (190 atoms): 305 to 959 s each on 16 vCPUs (AMD EPYC).", "HSE06 single point without a core hole, in VASP, from a semilocal warm-up, 3 runs (190 atoms): 709 to 979 s each on 16 vCPUs (AMD EPYC, Intel Xeon).", "HSE06 single point with a core hole, in VASP, from a semilocal warm-up, 6 runs (190 atoms): 999 to 1,306 s each on 16 vCPUs (AMD EPYC, Intel Xeon).", "PBEsol single points without a core hole and with each, in VASP, from a semilocal warm-up, 4 runs (190 atoms): 177 to 412 s each on 16 vCPUs (AMD EPYC, Intel Xeon).", "PBEsol single point without a core hole, in VASP, from a semilocal warm-up (190 atoms): 63 s on 16 vCPUs (Intel Xeon).", "r²SCAN relaxation in VASP, with core levels and a triplet's single point, 2 runs (380 atoms): 2,448 to 3,560 s each on 32 vCPUs (AMD EPYC, Intel Xeon).", "r²SCAN relaxation of the perfect cell in VASP, with core levels (380 atoms): 366 s on 32 vCPUs (Intel Xeon).", "r²SCAN single points without a core hole and with each, in VASP, from a semilocal warm-up, 4 runs (380 atoms): 511 to 1,603 s each on 32 vCPUs (AMD EPYC, Intel Xeon)."]}